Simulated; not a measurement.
{"formula": "Ga2SnSe4", "space_group": "Cccm", "property": "point defect", "of": {"defect": "Se vacancy", "site": ["Se", "8l", 0.2325, 0.9227, 0]}, "method": {"name": "DD-RSH-CAM supercell at one k-point, with the atoms held where r²SCAN+rVV10 left them after a search in PBEsol, and corrected for its size", "program": "VASP 6.6.1, with our DFT code for the band gap and the permittivities, and pydefect 0.10.1 for the correction", "known_error": "Seven anion vacancies' levels were 0.2 eV from measured ones on average."}, "notes": ["Only the nearest neighbours are listed, so longer bonds may be left out.", "The remaining notes are on the crystal's structure and ground state.", "The gap in r²SCAN+rVV10 is typically 20 to 30% too narrow, by our tests."], "caution": "Some of these results are doubtful; see the notes after them.", "structure": {"cell": {"a": 6.26, "b": 10.628, "c": 10.673}, "sites": [["Ga", "8l", 0.0017, 0.2622, 0], ["Sn", "4a", 0, 0, 0.25], ["Se", "8k", 0.25, 0.25, 0.1736], ["Se", "8l", 0.2325, 0.9227, 0]], "relaxed_in": "r²SCAN+rVV10", "starting_structure": "a calculated one from the Alexandria database"}, "values": {"host_band_gap_eV": 2.11, "stable_charges": [2, 0], "further_charges_may_be_stable": true, "transition_levels": [{"charges": "+2/0", "above_valence_band_eV": 1.05, "below_conduction_band_eV": 1.06}]}, "ground_state": {"method": "r²SCAN+rVV10", "program": "our DFT code", "energy_above_hull_meV_per_atom": 38, "magnetic_order": "none"}, "notes_on_the_results": {"notes": ["The perfect crystal gains by a distortion that a defect or a carrier set off in another calculation, so it is probably unstable at 0 K, and these numbers are for the undistorted form.", "Charges from +2 to 0 were calculated, in a supercell of 56 atoms whose images lie 12.3 Å apart. There, at one mean-value k-point, away from Γ, VASP relaxed nine defect structures with PBEsol, and then, with r²SCAN+rVV10, the best at each charge that the defect held. A relaxation stops, often at its first step in the second functional, once it is predicted to gain under 4 meV more in the first or 8 meV in the second, and that gain is counted. One that runs out of steps may have up to 50 meV left. The size correction (after Kumagai and Oba) uses a static permittivity taken as 75 to over 200 by axis. In our DFT code's perturbation theory with r²SCAN a polar vibration is imaginary, at 39i cm⁻¹, so the crystal has no static permittivity of its own, and that vibration is taken as real and very soft. Of two sites it is on the one that is lowest at a charge of +2, by 0.10 eV in PBEsol. Its other charges were started only there, and on another site its levels may differ.", "VASP then ran DD-RSH-CAM on three of the defect's structures and on the perfect cell, with the atoms held. Those are the states that were stable in r²SCAN or might become so, and the hybrid hasn't tested any other charge. The valence-band top is the perfect cell's highest level, moved by r²SCAN's step from its k-point to the true top, and the gap of 2.1 eV is DD-RSH-CAM's by our DFT code. These values leave out spin–orbit coupling, which narrows the ground state's gap by 0.03 eV. DD-RSH-CAM's share of exact exchange falls from 100% at short range to 10% at long range, which is the inverse of the crystal's electronic permittivity, and is half way between at 0.4 Å.", "As the Fermi level rises through the gap, the defect's charge goes from +2 to 0. (+2/0) lies 1.05 eV above the valence-band top and 1.06 eV below the conduction-band bottom. It takes more than one electron at once (negative U), and there the charge +1 lies 0.88 eV higher. No negative state was found to be stable in the gap.", "Counting from the valence-band top, the study from r²SCAN+rVV10's energies, in HSE06's gap of 2.0 eV, has (+2/0) at 0.79 eV. That puts (+2/0) 1.22 eV below HSE06's conduction-band bottom.", "At a charge of +2, one Ga atom nearby moves 1.1 Å away from the site, and then has 4 Se at 2.34 to 2.58 Å, while one other Ga atom moves 0.6 Å away from the site. At a charge of 0, its 2 nearest Ga (at first 2.40 to 2.45 Å away) move by 0.3 to 0.5 Å inwards.", "No run was made at a negative charge, since the search stops where PBEsol shows no level of the defect's own for more electrons, so such a state isn't ruled out. Not every starting structure settled in the search for a distortion that traps an electron at a charge of +2, so a lower state at a charge of +1 may have been missed."]}, "run_times": {"this_property": ["Our DFT code, r²SCAN DFPT permittivity and Born charges with their ground state (14 atoms, 48 k-points, 144-point k-mesh for the density and further k-points of its own for the field's response): 2.0 min on 16 vCPUs (AMD EPYC).", "Our DFT code, RPA@r²SCAN dielectric matrix at one q-point with its ground state (14 atoms, 3 k-points, 1,481 empty bands, 150 eV screening cutoff): 65 s on 16 vCPUs (Intel Xeon).", "Our DFT code, DD-RSH-CAM single point (14 atoms, 32 k-points): 2.0 min on 16 vCPUs (Intel Xeon).", "Our DFT code, DD-RSH-CAM's screened stand-in single point with band energies (14 atoms, 32 k-points, bands at 4 k-points): 5.4 min on 16 vCPUs (Intel Xeon).", "Our DFT code, r²SCAN single point, 2 runs (14 atoms): 9 s (32 k-points) and 16 s (108 k-points) on 4 vCPUs (AMD EPYC).", "Our DFT code, r²SCAN single point with band energies (14 atoms, 32 k-points, bands at 55 k-points): 11 s on 16 vCPUs (AMD EPYC).", "Our DFT code, r²SCAN single point with band energies, 2 runs (14 atoms): 22 s (75 k-points, bands at 4 k-points) and 31 s (32 k-points, bands at 32 k-points) on 4 vCPUs.", "Our DFT code, HSE06 single point with band energies (14 atoms, 32 k-points, bands at 4 k-points): 2.0 min on 16 vCPUs (AMD EPYC).", "Our DFT code, r²SCAN DFPT Γ-point phonons, permittivity and Born charges with their ground state (14 atoms, 48 k-points, 144-point k-mesh for the density and further k-points of its own for the field's response): 2.0 min on 16 vCPUs (AMD EPYC).", "pydefect, finite-size charge corrections, 12 runs: 2 to 3 s each on 4 vCPUs (AMD EPYC), summing to 32 s.", "Its runs, timed or not, include those on the perfect crystal, and the semilocal search for the defect's structures."]}}